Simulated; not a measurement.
{"formula": "CoS2", "space_group": "Pnma", "property": "electric field gradients and quadrupole couplings", "method": {"name": "r²SCAN", "program": "dft", "known_error": "In our tests on 74 crystals, 83 quadrupole couplings of various elements lay typically 10% from the measured ones, and within 25% four times in five, though small ones can be far off."}, "notes": ["The gradients are for atoms at rest. Vzz is the tensor's principal value of largest size. A coupling is the size of eQVzz/h, for the isotope's tabulated quadrupole moment Q (Stone, IAEA, INDC(NDS)-0833, 2021). A site's number counts its element's sites in the structure's order."], "caution": "The crystal's structure or ground state is in some doubt; see the notes after the results.", "values": {"sites": {"Co1": {"Vzz_1e21_V_per_m2": -2.23, "asymmetry": 0.17, "Vzz_axis": "towards a neighbouring S", "isotope": "59Co", "quadrupole_coupling_size_MHz": 22.6, "highest_NQR_line_MHz": 4.83}, "Co2": {"Vzz_1e21_V_per_m2": 3.88, "asymmetry": 0.6, "Vzz_axis": "towards a neighbouring S", "isotope": "59Co", "quadrupole_coupling_size_MHz": 39.4, "highest_NQR_line_MHz": 8.13}, "S1": {"Vzz_1e21_V_per_m2": -11.5, "asymmetry": 0.06, "isotope": "33S", "quadrupole_coupling_size_MHz": 19.4, "highest_NQR_line_MHz": 9.69}, "S2": {"Vzz_1e21_V_per_m2": 14.9, "asymmetry": 0.43, "isotope": "33S", "quadrupole_coupling_size_MHz": 25.1, "highest_NQR_line_MHz": 12.9}, "S3": {"Vzz_1e21_V_per_m2": 18.8, "asymmetry": 0.44, "isotope": "33S", "quadrupole_coupling_size_MHz": 31.5, "highest_NQR_line_MHz": 16.2}, "S4": {"Vzz_1e21_V_per_m2": -4.05, "asymmetry": 0.35, "isotope": "33S", "quadrupole_coupling_size_MHz": 6.8, "highest_NQR_line_MHz": 3.47}}}, "structure": {"cell": {"a": 19.136, "b": 3.349, "c": 5.447}, "sites": [["Co", "4c", 0.0759, 0.25, 0.0709], ["Co", "4c", 0.3039, 0.25, 0.0444], ["S", "4c", 0.1236, 0.25, 0.4418], ["S", "4c", 0.2649, 0.25, 0.6661], ["S", "4c", 0.3576, 0.25, 0.4267], ["S", "4c", 0.4924, 0.25, 0.717]], "relaxed_in": "r²SCAN", "starting_structure": "a guess, made by putting other elements into another crystal's structure, and relaxing or resizing it with learned potentials"}, "ground_state": {"method": "r²SCAN", "program": "dft", "energy_above_hull_meV_per_atom": 34, "magnetic_order": "none"}, "notes_on_the_results": {"notes": ["By Löwdin's projections, Co1's d orbitals hold 7.78 electrons, and dxy + dx²−y² − (dxz + dyz)/2 − dz² is −0.02, with z along the axis of Vzz; Co2's d orbitals hold 7.80 electrons, and dxy + dx²−y² − (dxz + dyz)/2 − dz² is +0.06, with z along the axis of Vzz. These counts move charge from anions to cations, so they compare only between sites with like neighbours, and to about 0.03 electron. A positive imbalance makes Vzz more positive, but uneven p orbitals, which aren't counted, often outweigh it.", "The remaining notes are on the crystal's structure and ground state.", "The crystal lies 34 meV per atom above another structure of this formula, a measured one (COD 9007682) in space group Pa-3.", "In r²SCAN, a gap as narrow as this crystal's is often half the real one, or less."]}, "run_times": {"this_property": ["r²SCAN single point with electric field gradients (24 atoms, 120 k-points): 7 s on 16 vCPUs (AMD EPYC).", "r²SCAN single point (24 atoms, 120 k-points): 28 s on 16 vCPUs (Intel Xeon).", "Together these used 9.3 vCPU-minutes."]}}